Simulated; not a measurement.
{"formula": "RbLuCuTe3", "space_group": "Cmcm", "property": "relaxed structure and formation energy", "method": {"name": "r²SCAN+rVV10", "program": "dft"}, "notes": ["A learned potential took the relaxation's first steps, and DFT finished it. No distortion of lower symmetry was looked for, except any that an order of spins or orbitals brings, so the crystal may be unstable against one.", "The values with spin–orbit coupling rest on a further run, with no atom moved. All the others leave it out.", "The hull is built from a list of measured and predicted phases of these elements, in the same method. Most of those were relaxed by a learned potential and then loosely by DFT, which in a few left the potential's cell as it was.", "In our tests the cohesive energies of 22 transition metals missed by 0.4 eV per atom on average, and a compound carries its elements' errors in proportion.", "The states at the Fermi level are averaged over about 0.1 eV.", "A label such as Te1 counts that element's sites, in the structure's order.", "The formation energy is relative to bcc Rb, hcp Lu (ferromagnetic in r²SCAN+rVV10, unlike the real metal; the moments lower that metal by about 25 meV per Lu atom), fcc Cu and trigonal Te.", "Our list of phases has no other structure of this formula, so none was compared."], "values": {"formation_energy_eV_per_atom": -1.037, "energy_above_hull_meV_per_atom": 30, "cohesive_energy_eV_per_atom": 3.88, "band_gap_eV": 0.0, "states_at_fermi_level_per_eV_per_atom": 0.48, "unenhanced_sommerfeld_coefficient_mJ_per_K2_per_mol_of_atoms": 1.14, "density_g_per_cm3": 6.21, "volume_Å3_per_atom": 31.49, "magnetic_order": "none", "formation_energy_with_spin_orbit_eV_per_atom": -1.041, "band_gap_with_spin_orbit_eV": 0.0, "states_at_fermi_level_with_spin_orbit_per_eV_per_atom": 0.37, "dimensions_of_bonding": 3, "is_polar": false, "nearest_neighbours_Å": {"Cu–Te": 2.59, "Lu–Te": 2.98, "Rb–Te": 3.63}, "neighbours": {"Rb": "8 Te (2 at 3.63, 4 at 3.64 and 2 at 3.99 Å)", "Lu": "6 Te (2 at 2.98 and 4 at 2.99 Å) and 4 Cu at 3.50 Å [LuTe₆ octahedron]", "Cu": "4 Te (2 at 2.59 and 2 at 2.63 Å) and 4 Lu at 3.50 Å [CuTe₄ tetrahedron, angles 103 to 111°]", "Te1": "2 Cu at 2.63 Å (103° apart), 2 Lu at 2.98 Å and 2 Rb at 3.63 Å", "Te2": "1 Cu at 2.59 Å, 2 Lu at 2.99 Å and 3 Rb (2 at 3.64 and 1 at 3.99 Å)"}, "lowest_mixture_of_other_formulas": [{"formula": "RbLuTe2", "space_group": "R-3m", "share_of_atoms": 0.667, "formation_energy_eV_per_atom": -1.566, "structure_is_by_analogy": true}, {"formula": "CuTe", "space_group": "Pmmn", "share_of_atoms": 0.333, "formation_energy_eV_per_atom": -0.069, "structure_is_from": "the Materials Project"}], "energy_above_that_mixture_meV_per_atom": 30}, "structure": {"cell": {"a": 4.118, "b": 16.551, "c": 11.09}, "sites": [["Rb", "4c", 0, 0.2538, 0.25], ["Lu", "4a", 0, 0, 0], ["Cu", "4c", 0, 0.5329, 0.25], ["Te", "4c", 0, 0.9341, 0.25], ["Te", "8f", 0, 0.3754, 0.5603]], "relaxed_in": "r²SCAN+rVV10", "before_relaxation": {"source": "a calculated one from the Open Quantum Materials Database", "space_group": "Cmcm", "cell": {"a": 4.166, "b": 16.843, "c": 11.158}, "sites": [["Rb", "4c", 0, 0.2528, 0.25], ["Lu", "4a", 0, 0, 0], ["Cu", "4c", 0, 0.5329, 0.25], ["Te", "4c", 0, 0.9341, 0.25], ["Te", "8f", 0, 0.3767, 0.5595]]}}, "notes_on_the_results": {"notes": ["Through its 6 Te, Lu shares edges with 2 Lu and 4 Cu, and corners with 2 Lu (Lu–Te–Lu 137°). Through its 4 Te, Cu shares edges with 4 Lu, and corners with 2 Cu (Cu–Te–Cu 103°). That count leaves out Rb.", "No lower state came from starting with parallel or opposed spins."], "on_the_method": {"known_error": "On compounds with a large volume per atom in our tests, it missed measured formation enthalpies by 0.06 eV per atom and volumes by 1.7% on average. Its competing phases and elements may have used any of our builds. Put on one zero, their energies agreed within 0.13 meV per atom in nine of ten, but about one magnetic run in fifty ended in another state."}}, "run_times": {"relaxation_and_ground_state": ["The learned potential PET-MAD, first guess at the structure, which DFT may not use (12 atoms): 20 s on 4 vCPUs (AMD EPYC).", "r²SCAN+rVV10 single point, 2 runs (12 atoms): 32 s (120 k-points, light settings) and 38 s (24 k-points, spin-polarised) on 4 vCPUs (Intel Xeon).", "r²SCAN+rVV10 single point, 10 runs: from 12 s (12 atoms, 120 k-points, spin-polarised, light settings) to 39 s (24 atoms, 60 k-points, spin-polarised, light settings) on 16 vCPUs (Intel Xeon), summing to 3.6 min.", "r²SCAN+rVV10 relaxation, 2 runs (12 atoms, 5 steps): 15 s (120 k-points) and 34 s (270 k-points) on 16 vCPUs (Intel Xeon).", "r²SCAN+rVV10 single point with band energies (12 atoms, 120 k-points, bands at 133 k-points): 36 s on 16 vCPUs (Intel Xeon).", "r²SCAN+rVV10 single point with density of states (12 atoms, 81 k-points, 648-point k-mesh for the density of states): 15 s on 16 vCPUs (Intel Xeon).", "r²SCAN+rVV10+SOC single point with density of states (12 atoms, 81 k-points, 648-point k-mesh for the density of states): 96 s on 16 vCPUs (Intel Xeon).", "Together these used 1.9 vCPU-hours."]}}